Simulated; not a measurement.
{"formula": "Ba2CeFeO6", "space_group": "Fm-3m", "property": "band gap", "method": {"name": "HSE06, without phonons or spin–orbit coupling", "program": "dft"}, "notes": ["HSE06 exaggerates a metal's splitting of the spins, and can make a half-metal of one that really has no such gap, or no moments.", "The calculation keeps the crystal's symmetry, so it could miss a gap that needs orbitals or charges to order, or atoms to pair.", "The remaining notes are on the crystal's structure and ground state.", "r²SCAN+U can choose the wrong magnetic order, or give one to a crystal that really has none."], "caution": "Some of these results are doubtful; see the notes after them.", "values": {"band_gap_eV": 0.0, "gap_of_one_spin_eV": 3.54, "sizes_of_the_largest_moments_within_atomic_spheres_μB": {"Fe": 3.67}}, "structure": {"cell": {"a": 8.362}, "sites": [["Ba", "8c", 0.25, 0.25, 0.25], ["Ce", "4a", 0, 0, 0], ["Fe", "4b", 0.5, 0.5, 0.5], ["O", "24e", 0.2641, 0, 0]], "relaxed_in": "r²SCAN+U (U = 1 eV on Ce and 2.5 eV on Fe)", "starting_structure": "a calculated one from the Alexandria database"}, "ground_state": {"method": "r²SCAN+U", "program": "dft", "energy_above_hull_meV_per_atom": 33, "band_gap_eV": 0.0, "magnetic_order": "ferromagnetic", "kind_of_order_is_decided_in_this_method": false}, "notes_on_the_results": {"notes": ["It is a half-metal in HSE06: the minority spin has a gap of 3.54 eV, with the Fermi level about 1.3 eV above the gap's lower edge.", "HSE06's state is the lower of two that were found with the d or f orbitals filled differently, by 137 meV per atom.", "In r²SCAN+U it is a half-metal too.", "The remaining notes are on the crystal's structure and ground state.", "The magnetic order is undecided, since the lowest states are too close to rank with confidence.", "The Fe ions lie on a symmetry axis and, by a rough count from the net moment, may have their d level partly filled. Uniform strains that split it led to no clearly lower state, but no run started from a Jahn–Teller distortion that alternates from ion to ion. So r²SCAN+U could have missed a gap that needs such a distortion, or an order of the orbitals or charges.", "The crystal comes out as a metal with its U, which suits insulators: a U favours moments, and an order of charges or orbitals that would open a gap can be missed."], "on_the_method": {"known_error": "In our tests HSE06 and r²SCAN disagreed on which magnets are half-metals, as on Co₂MnSi and Co₂FeSi, and we have no test of one spin's gap against measurement."}}, "run_times": {"this_property": ["HSE06 single point with band energies, 2 runs (10 atoms, 5×5×5 k-mesh, bands at 4 k-points, spin-polarised): 99 s to 1.8 min each on 16 vCPUs (AMD EPYC).", "PBEsol+U single point, 6 runs (10 atoms, 16 k-points, spin-polarised): 5 to 9 s each on 4 vCPUs, summing to 41 s.", "PBEsol+U search for the lowest filling of the orbitals (10 atoms, 16 k-points, spin-polarised, light settings): 45 s on 4 vCPUs (Intel Xeon).", "Together these used 61 vCPU-minutes."]}}